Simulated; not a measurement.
{"formula": "CaCuTi(PO4)3", "space_group": "R3c", "property": "orbital make-up of the electronic states", "method": {"name": "r²SCAN, with Löwdin's projections of the states", "program": "our DFT code", "known_error": "In our tests on 61 crystals, our DFT code and VASP agreed within 0.05 eV on a centre and 1 point on a share nine times in ten, but another choice of orbitals often changes a share by 10 to 60% of itself, and typically moves a centre by 0.1 eV, or by 0.3 for an early metal's d and 0.7 for a metal's p."}, "notes": ["Our DFT code projects the states on free atoms' orbitals, made orthogonal by Löwdin's method, and our own script averages over energy, so counts and shares are approximate.", "A shell's centre is the mean energy of the middle 80% of its filled states, over all its element's atoms, and its marks are the means around their 10% and 90% points. Its count includes its share of the bonds, so a formally empty shell has one too.", "What a shell has below the lowest energy that is counted, as in the 2s bands of N, O and F, is left out, so its count can be short.", "Energies are from the valence-band top, and states are counted down to −12 eV. A shell may have gaps between its marks, so its centre is a mean and needn't be a level. Weight in a distant band can pull a mark far out, and the centre too.", "The shares of the highest filled and the lowest empty state are means over any states that are degenerate with them. Those within 0.3 eV can differ, since a flatter band nearby can outweigh that state.", "The rest of the states lies in shells that aren't named, such as most elements' outer s, or in no orbital, as between the atoms. Most metals' empty p shells aren't projected on, so their neighbours' counts and shares take in part of that weight.", "The empty d shell of Ca is projected on for the shares, and not for the counts.", "The d shell of Ca is wide enough to take in part of the neighbours' states, so its weight in the filled states can be too high.", "The remaining notes are on the crystal's structure and ground state.", "r²SCAN can choose the wrong magnetic order, or give one to a crystal that really has none."], "caution": "The crystal's structure or ground state is in some doubt; see the notes after the results.", "values": {"filled_shells": {"Cu 3d": {"electrons_per_atom": 8.8, "centre_eV": -3.61, "lower_mark_eV": -6.1, "upper_mark_eV": -1.4}, "Ti 3d": {"electrons_per_atom": 1.9, "centre_eV": -4.28, "lower_mark_eV": -7.6, "upper_mark_eV": -1.5}, "P 3p": {"electrons_per_atom": 1.0, "centre_eV": -5.27, "lower_mark_eV": -6.7, "upper_mark_eV": -2.5}, "O 2p": {"electrons_per_atom": 5.0, "centre_eV": -3.08, "lower_mark_eV": -6.8, "upper_mark_eV": -0.7}}, "shares_within_0.3_eV_of_the_valence_band_top_percent": {"O 2p": 95, "Cu 3d": 3, "the rest": 1}, "shares_within_0.3_eV_of_the_conduction_band_bottom_percent": {"Cu 3d": 50, "O 2p": 42, "P 3p": 1, "the rest": 6}, "shares_of_the_highest_filled_state_percent": {"O 2p": 99, "the rest": 1}, "shares_of_the_lowest_empty_state_percent": {"Cu 3d": 52, "O 2p": 39, "P 3p": 1, "the rest": 7}}, "structure": {"cell": {"a": 8.509, "c": 21.642}, "sites": [["Ca", "6a", 0, 0, -0.0009], ["Cu", "6a", 0, 0, 0.1435], ["Ti", "6a", 0, 0, 0.3506], ["P", "18b", 0.0435, 0.3794, 0.4124], ["O", "18b", 0.0273, 0.209, 0.6866], ["O", "18b", 0.0306, 0.1913, 0.4121], ["O", "18b", 0.1537, 0.4734, 0.471], ["O", "18b", 0.1683, 0.4808, 0.7482]], "relaxed_in": "r²SCAN", "starting_structure": "a calculated one from the Materials Project"}, "ground_state": {"method": "r²SCAN", "program": "our DFT code", "energy_above_hull_meV_per_atom": 48, "magnetic_order": "antiferromagnetic"}, "notes_on_the_results": {"notes": ["The remaining notes are on the crystal's structure and ground state.", "Without a U, the gap in r²SCAN of a compound with moments on an open d shell can be several times too narrow."]}, "run_times": {"this_property": ["Our DFT code, r²SCAN single point with density of states, 2 runs (36 atoms, 5×5×5 k-mesh, 8×8×8 k-mesh for the density of states, spin-polarised): 4.7 to 5.0 min each on 16 vCPUs (AMD EPYC).", "Of these, the runs added for the analysis of the shells (methods run: r²SCAN) used 75 vCPU-minutes.", "Of these, the runs added for the analysis of the band edges (methods run: r²SCAN) used 81 vCPU-minutes.", "A calculation may also rest on runs that weren't added for it."]}}